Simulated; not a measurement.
{"formula": "Bi3In4S10", "space_group": "P-1", "property": "band gap under pressure", "method": {"name": "r²SCAN, from cells of slightly less and more volume with the shape and atoms relaxed, at 0 K", "program": "dft", "known_error": "In our tests of r²SCAN on nine mostly stiff crystals without moments, the gap's dE/d ln V was on average 1.0 eV from the measured one and its dE/dP 7 meV per GPa, though a soft crystal's error per GPa can be many times that."}, "notes": ["The slopes leave out spin–orbit coupling, which can change them.", "The remaining notes are on the crystal's structure and ground state.", "Without spin–orbit coupling, the gap in r²SCAN of a compound of Pb, Bi or Po can be far wider than the real one, as it is in PbTe and Bi₂Te₃.", "With spin–orbit coupling a gap in r²SCAN is usually too narrow, so it needn't be nearer the real one than the gap without."], "caution": "Some of these results are doubtful; see the notes after them.", "structure": {"cell": {"a": 7.705, "b": 11.677, "c": 17.923, "alpha": 82.18, "beta": 89.96, "gamma": 89.96}, "sites": [["Bi", "2i", 0.0764, 0.247, 0.1163], ["Bi", "2i", 0.1242, 0.4443, 0.8117], ["Bi", "2i", 0.1271, 0.3099, 0.3659], ["Bi", "2i", 0.3276, 0.751, 0.8837], ["Bi", "2i", 0.3748, 0.5397, 0.1894], ["Bi", "2i", 0.3763, 0.6893, 0.6342], ["In", "2i", 0.1254, 0.0892, 0.7618], ["In", "2i", 0.125, 0.4026, 0.5798], ["In", "2i", 0.1248, 0.957, 0.4153], ["In", "2i", 0.1286, 0.8754, 0.0598], ["In", "2i", 0.3745, 0.0435, 0.5842], ["In", "2i", 0.375, 0.5993, 0.4199], ["In", "2i", 0.3759, 0.9161, 0.2372], ["In", "2i", 0.3786, 0.1277, 0.9457], ["S", "2i", 0.1198, 0.2622, 0.9715], ["S", "2i", 0.1198, 0.4789, 0.1022], ["S", "2i", 0.1225, 0.0453, 0.2725], ["S", "2i", 0.1244, 0.6678, 0.7405], ["S", "2i", 0.1252, 0.1859, 0.6188], ["S", "2i", 0.125, 0.6173, 0.5235], ["S", "2i", 0.1253, 0.8974, 0.5603], ["S", "2i", 0.1249, 0.9797, 0.9133], ["S", "2i", 0.1261, 0.7807, 0.1971], ["S", "2i", 0.1268, 0.543, 0.3305], ["S", "2i", 0.3686, 0.5193, 0.8976], ["S", "2i", 0.3702, 0.7327, 0.0278], ["S", "2i", 0.3723, 0.9556, 0.7275], ["S", "2i", 0.3753, 0.1028, 0.4391], ["S", "2i", 0.3747, 0.2196, 0.8069], ["S", "2i", 0.3753, 0.3836, 0.4767], ["S", "2i", 0.3765, 0.0178, 0.0863], ["S", "2i", 0.3756, 0.3215, 0.257], ["S", "2i", 0.3763, 0.4563, 0.67], ["S", "2i", 0.3756, 0.8163, 0.3804]], "relaxed_in": "r²SCAN", "starting_structure": "a calculated one from the Materials Project"}, "values": {"gap_slope_with_pressure_meV_per_GPa": null, "gap_slope_with_log_volume_eV": null, "least_direct_gap_slope_with_log_volume_eV": 0.36, "hydrostatic_bulk_modulus_GPa": 46.2}, "ground_state": {"method": "r²SCAN", "program": "dft", "energy_above_hull_meV_per_atom": 9, "band_gap_eV": 1.28, "band_gap_with_spin_orbit_eV": 1.0, "magnetic_order": "none"}, "notes_on_the_results": {"notes": ["With 2% less and more volume (steps of 0.02 in ln V), and the shape and atoms relaxed, the pressure changes by +1.00 and −0.85 GPa, which is a bulk modulus of 46.2 GPa. Each 1% of volume changes a by 0.24%, b by 0.30% and c by 0.44%, and the angles too.", "The r²SCAN gap changes by −21 meV when squeezed and by +4 meV when stretched. Those make no single slope. The squeezed side alone gives a dE/d ln V of 1.03 eV and the stretched side 0.20, and neither counts as a result.", "The least direct gap changes by −9 meV when squeezed and by +5 meV when stretched, so its dE/d ln V is 0.36 eV and its dE/dP is −7.9 meV per GPa. The two sides differ, so that slope is rough.", "A slope of under 1 eV in the volume is within the method's error, so even its sign is unsure.", "The remaining notes are on the crystal's structure and ground state.", "The crystal's relaxation began in space group P1 with 68 atoms in the primitive cell, and ended within 0.03 Å of the higher symmetry of space group P-1.", "The ground state's band edges weren't searched for again with spin–orbit coupling, so its gap with that may be too wide."]}, "run_times": {"this_property": ["r²SCAN relaxation in a fixed cell, 11 runs (68 atoms, 30 k-points): from 8.3 min (5 steps) to 24 min (7 steps) on 16 vCPUs (Intel Xeon), summing to 2.2 h.", "r²SCAN single point with band energies, 3 runs (68 atoms, 8 k-points): from 72 s (bands at 19 k-points) to 4.2 min (bands at 43 k-points) on 16 vCPUs (Intel Xeon), summing to 8.1 min.", "Together these used 38 vCPU-hours."]}}